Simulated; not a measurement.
{"formula": "CsFeMoF6", "space_group": "Imma", "property": "magnetic ordering temperature, exchange couplings and magnons", "method": {"name": "r²SCAN+U (U = 2.5 eV on Fe and 2.7 eV on Mo) fit to collinear orders' energies, with a classical Monte Carlo", "program": "The DFT code and UppASD 6.0.2", "known_error": "On oxides and fluorides with a U it was mostly too low, and came within a quarter of the measured ordering temperature for 7 of 9 in our first test but only 1 of 11 in a second, where it gave 0.1 to 2 times the measured one, and it was far too high for a ferromagnetic iodide."}, "notes": ["These values belong to the calculated collinear order, which may well not be the real one, and another order would have others.", "The couplings are from the energies of collinear orders, with the relaxed crystal held. 14 runs were made, in cells of up to 36 atoms. The k-meshes have 18 to 27 points.", "The model leaves out anisotropy, which can hold a collinear order against a small gain.", "The Curie–Weiss temperature is much rougher than an ordering temperature, and can have the wrong sign where couplings compete.", "A coupling's neighbours are the number of such pairs that an atom of its first site has, on average.", "With a U the couplings and magnons may still be too strong. Classical spins order too low, which can hide that in the temperature.", "The remaining notes are on the crystal's structure and ground state.", "The gap in r²SCAN+U may be too narrow, but a U on Mo or W can also open a gap in a crystal that is really a metal.", "r²SCAN+U can choose the wrong magnetic order, or give one to a crystal that really has none."], "caution": "Some of these results are doubtful; see the notes after them.", "structure": {"cell": {"a": 7.447, "b": 7.688, "c": 10.862}, "sites": [["Cs", "4e", 0, 0.25, 0.6056], ["Fe", "4c", 0.25, 0.25, 0.25], ["Mo", "4a", 0, 0, 0], ["F", "4e", 0, 0.25, 0.3135], ["F", "4e", 0, 0.25, 0.9254], ["F", "16j", 0.2043, 0.0497, 0.1215]], "relaxed_in": "r²SCAN+U (U = 2.5 eV on Fe and 2.7 eV on Mo)", "starting_structure": "a calculated one from the Alexandria database"}, "values": {"curie_temperature_K": null, "mean_field_temperature_K": null, "curie_weiss_temperature_K": -69, "model_keeps_the_order": false, "magnon_bandwidth_meV": null, "mean_spins_with_what_they_induce_μB": {"Fe": 4.0, "Mo": 3.0}, "chief_couplings": [{"pair": "Fe–Fe", "distance_Å": 3.72, "neighbours": 2, "spins": "opposed", "J_meV": -7.0}, {"pair": "Fe–Mo", "distance_Å": 3.81, "neighbours": 4, "spins": "half opposed", "J_meV": -2.36}, {"pair": "Mo–Mo", "distance_Å": 3.84, "neighbours": 2, "spins": "parallel", "J_meV": 0.26}]}, "ground_state": {"method": "r²SCAN+U", "program": "dft", "energy_above_hull_meV_per_atom": 0, "magnetic_order": "ferrimagnetic", "kind_of_order_is_decided_in_this_method": false}, "notes_on_the_results": {"notes": ["They are fitted to E = −Σ J e·e over pairs of unit vectors, so a positive J favours parallel spins. There are 7 couplings, out to 6.7 Å, which take in those of longer bonds. Of the couplings, 4 are too small to tell from none, and taken as none. The fit misses the energies by 0.01 meV per spin, where those energies span 12 meV per spin.", "All of one atom's couplings add up to: Fe +14.0, Mo +0.53 meV. In such a sum each counts as positive where it favours this order. In the model, parallel spins lie 12 meV per spin above this order, with the structure held.", "Cooled in UppASD, the model ends in a spiral or canted state, 0.79 meV per spin below this order. That gain is 17.8% of the cooled state's energy. In that state the Fe–Mo pairs at 3.81 Å that are parallel in this order have a mean cosine of −0.34, and the Fe–Mo pairs at 3.81 Å that are opposed in this order have a mean cosine of −0.33.", "In a classical Monte Carlo (UppASD) it is disordered even at a twenty-fifth of the 54 K of mean field, so no ordering temperature or magnons are given. In a ferrimagnet the Curie–Weiss temperature describes only the susceptibility far above the transition, and says little about the transition itself.", "With the same couplings, quantum spins that all had one S would have mean-field and Curie–Weiss temperatures (S + 1)/S times as large as these classical ones. But the model's moments differ in size, and if the real spins do too, no such factor holds.", "The remaining notes are on the crystal's structure and ground state.", "The magnetic order is undecided, since the lowest states are too close to rank with confidence.", "The gap depends on the order: in r²SCAN+U and on the same k-points, another state, with opposed spins and no net moment, has a gap that is 0.05 eV wider."]}, "run_times": {"this_property": ["r²SCAN+U single point, 3 runs (18 atoms, 3×3×3 k-mesh, spin-polarised): 10 to 11 s each on 4 vCPUs (AMD EPYC), summing to 31 s.", "r²SCAN+U single point, 11 runs (spin-polarised): from 11 s (18 atoms, 3×3×3 k-mesh) to 60 s (36 atoms, 3×3×3 k-mesh) on 16 vCPUs, summing to 5.8 min.", "UppASD, classical Heisenberg Monte Carlo temperature scan with the model's ground state (4 spins and 12 couplings per cell, supercells of some thousands of spins): 16 s on 16 vCPUs (AMD EPYC).", "Together these used 1.7 vCPU-hours."]}}